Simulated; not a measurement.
{"formula": "Cu2CdSiSe3S", "space_group": "Cm", "property": "orbital make-up of the electronic states", "method": {"name": "r²SCAN, with Löwdin's projections of the states", "program": "our DFT code", "known_error": "In our tests on 61 crystals, our DFT code and VASP agreed within 0.05 eV on a centre and 1 point on a share nine times in ten, but another choice of orbitals often changes a share by 10 to 60% of itself, and typically moves a centre by 0.1 eV, or by 0.3 for an early metal's d and 0.7 for a metal's p."}, "notes": ["Our DFT code projects the states on free atoms' orbitals, made orthogonal by Löwdin's method, and our own script averages over energy, so counts and shares are approximate.", "A shell's centre is the mean energy of the middle 80% of its filled states, over all its element's atoms, and its marks are the means around their 10% and 90% points. Its count includes its share of the bonds, so a formally empty shell has one too.", "In our tests against measurement (in arXiv:1505.05245 and arXiv:2007.11150), r²SCAN put the d states of Zn and Cd 1.6 to 3.2 eV too high.", "Energies are from the valence-band top, and states are counted down to −12 eV, or −17 for Cd 4d, Si 3p, Se 4p and S 3p. A shell may have gaps between its marks, so its centre is a mean and needn't be a level. Weight in a distant band can pull a mark far out, and the centre too.", "The shares of the highest filled and the lowest empty state are means over any states that are degenerate with them. Those within 0.3 eV can differ, since a flatter band nearby can outweigh that state.", "These states are calculated without spin–orbit coupling, which would split Se 4p.", "The remaining notes are on the crystal's structure and ground state.", "r²SCAN puts Cu's and Ag's filled d levels too high, so such a compound's gap is typically 0.6 to 1.1 eV too narrow, and can close."], "caution": "Some of these results are doubtful; see the notes after them.", "values": {"filled_shells": {"Cu 3d": {"electrons_per_atom": 9.8, "centre_eV": -1.71, "lower_mark_eV": -3.5, "upper_mark_eV": -0.7}, "Cd 4d": {"electrons_per_atom": 10.0, "centre_eV": -9.01, "lower_mark_eV": -9.2, "upper_mark_eV": -8.6}, "Si 3p": {"electrons_per_atom": 2.2, "centre_eV": null, "lower_mark_eV": null, "upper_mark_eV": -2.5}, "Se 4p": {"electrons_per_atom": 4.8, "centre_eV": -3.65, "lower_mark_eV": -6.3, "upper_mark_eV": -0.8}, "S 3p": {"electrons_per_atom": 4.9, "centre_eV": -4.3, "lower_mark_eV": -6.9, "upper_mark_eV": -1.3}}, "shares_within_0.3_eV_of_the_valence_band_top_percent": {"Cu 3d": 50, "Se 4p": 38, "S 3p": 8, "Si 3p": 1, "the rest": 4}, "shares_within_0.3_eV_of_the_conduction_band_bottom_percent": {"Se 4p": 15, "Cu 3d": 4, "S 3p": 3, "the rest": 78}, "shares_of_the_highest_filled_state_percent": {"Cu 3d": 48, "Se 4p": 39, "S 3p": 10, "the rest": 3}, "shares_of_the_lowest_empty_state_percent": {"Se 4p": 10, "Cu 3d": 3, "S 3p": 1, "the rest": 86}}, "structure": {"cell": {"a": 7.997, "b": 8.022, "c": 6.658, "beta": 126.3}, "sites": [["Cu", "4b", 0, 0.2357, 0], ["Cd", "2a", 0.4883, 0, 0.4791], ["Si", "2a", 0.9994, 0, 0.4805], ["Se", "2a", 0.6422, 0, 0.2172], ["Se", "4b", 0.1273, 0.2235, 0.7484], ["S", "2a", 0.0897, 0, 0.2321]], "relaxed_in": "r²SCAN", "starting_structure": "a calculated one from the Open Quantum Materials Database"}, "ground_state": {"method": "r²SCAN", "program": "our DFT code", "energy_above_hull_meV_per_atom": 7, "magnetic_order": "none"}, "notes_on_the_results": {"notes": ["Part of Si 3p lies far down, among the s bands, which pull its lower mark down to −14.0 eV, and can pull its centre too, which comes out at −7.06 eV, so neither is given as a value.", "The rest of the states lies in shells that aren't named, such as most elements' outer s, or in no orbital, as between the atoms. At the conduction-band bottom it is so large that the named shells are a poor description. Most metals' empty p shells aren't projected on, so their neighbours' counts and shares take in part of that weight."]}, "run_times": {"this_property": ["Our DFT code, r²SCAN single point with density of states (8 atoms, 6×6×6 k-mesh, 11×11×11 k-mesh for the density of states): 47 s on 16 vCPUs (Intel Xeon)."]}}